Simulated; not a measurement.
{"formula": "Ca3LaCr2Ti2O12", "space_group": "P1", "property": "refractive index and optical absorption", "method": {"name": "r²SCAN+U by independent particles, moved to HSE06's gap, without excitons, local fields, phonons or spin–orbit coupling", "program": "dft", "known_error": "We have no test on magnets, and in our tests on 54 other crystals with direct gaps over 1.2 eV, it missed the refractive index measured below the gap by 3% on average."}, "notes": ["HSE06 can hold up moments and open a false gap in a compound that is really a metal, as many with one d electron or a mixed valence are.", "The onsets share the error of HSE06's gap. In our tests on 44 magnetic insulators of 3d metals, HSE06 missed the measured gap, mostly an edge of absorption, by 0.7 eV on average, and was usually too wide.", "The remaining notes are on the crystal's structure and ground state.", "In our tests on oxides, the gap in r²SCAN with a U missed measured ones by 0.5 eV on average, and was about as often too wide as too narrow.", "r²SCAN+U can choose the wrong magnetic order, or give one to a crystal that really has none."], "caution": "Some of these results are doubtful; see the notes after them.", "values": {"refractive_index_at_long_wavelengths": 2.67, "electronic_permittivity": 7.21, "refractive_index_at_589_nm": 1.58, "refractive_index_at_589_nm_by_polarisation": {"at 42° from c": 1.05, "at 48° from c": 1.4, "at 44° from a": 2.28}, "birefringence_at_long_wavelengths": 0.742, "birefringence_at_589_nm": 1.224, "abbe_number": null, "onset_of_direct_absorption_at_1_per_μm_eV": 1.49, "onset_above_band_gap_eV": 0.02, "onset_of_direct_absorption_at_10_per_μm_eV": 1.49, "direct_absorption_at_589_nm_per_μm": 2.0, "efficiency_of_an_ideal_solar_cell_0.5_μm_thick_by_direct_absorption_percent": 25.2}, "structure": {"cell": {"a": 5.401, "b": 5.437, "c": 7.622, "alpha": 89.92, "beta": 89.95, "gamma": 89.36}, "sites": [["Ca", "1a", 0, 0, 0], ["Ca", "1a", 0.0176, 0.9307, 0.5034], ["Ca", "1a", 0.5019, 0.426, 0.5044], ["La", "1a", 0.514, 0.491, 0.001], ["Cr", "1a", 0.0101, 0.4631, 0.2561], ["Cr", "1a", 0.5082, 0.9653, 0.7498], ["Ti", "1a", 0.009, 0.4658, 0.7446], ["Ti", "1a", 0.5108, 0.9622, 0.259], ["O", "1a", 0.0683, 0.4437, 0.0066], ["O", "1a", 0.2221, 0.1826, 0.7113], ["O", "1a", 0.2219, 0.1883, 0.2934], ["O", "1a", 0.2947, 0.6746, 0.7179], ["O", "1a", 0.2978, 0.6783, 0.2889], ["O", "1a", 0.4354, 0.9631, 0.0044], ["O", "1a", 0.5826, 0.9745, 0.5009], ["O", "1a", 0.7251, 0.2516, 0.7807], ["O", "1a", 0.7268, 0.2468, 0.2205], ["O", "1a", 0.7977, 0.7449, 0.2105], ["O", "1a", 0.7951, 0.7487, 0.7941], ["O", "1a", 0.935, 0.4899, 0.4967]], "relaxed_in": "r²SCAN+U (U = 1 eV on Cr and 1.4 eV on Ti)", "starting_structure": "a calculated one from the Materials Project"}, "ground_state": {"method": "r²SCAN+U", "program": "dft", "energy_above_hull_meV_per_atom": 14, "magnetic_order": "antiferromagnetic"}, "notes_on_the_results": {"notes": ["Every transition is moved up by 1.21 eV, which makes the least direct gap 1.49 eV, as in HSE06. That is also its band gap, to within 0.02 eV.", "The transition across r²SCAN+U's least direct gap is forbidden or nearly so: its Kane energy 2|p|²/m is under 0.01 eV. No transition at that point up to 3.0 eV higher has a mean Kane energy of 1 eV. But absorption is strong just above that gap, so the transition across the least direct gap doesn't describe the edge.", "Some polarisation reaches 1 per μm at 1.49 eV, but from 2.28 to 2.66 eV none does, and only at 3.92 eV do they all. The first polarisation lies at 26° from c and the last at 39° from a, 82° apart. In between, the strongest absorption falls back to 0.00 per μm, at 2.54 eV.", "Up to 8 eV, the mean ε₂, smoothed, has peaks of 18 at 1.5 eV, 1.1 at 3.2 eV and 6.9 at 6.1 eV.", "Light of 589 nm lies above the direct gap, so the index there is the real part of a complex one, which we haven't tested and which can change fast with the wavelength. The mean index rises by 1.1716 from 656 to 486 nm, for an Abbe number of 0.5, which doesn't count, since the crystal absorbs at or near those wavelengths.", "The mean indices, the absorption, its onsets and the efficiency are from n and k averaged over the three principal polarisations, whose permittivities are the eigenvalues of the complex tensor. The electronic permittivity is the mean of those eigenvalues in the static limit, and so needn't be the mean index squared. At 589 nm the three polarisations have indices of 1.05, 1.40 and 2.28, and coefficients 4πk/λ of 4.4, 1.4 and 0.27 per μm. The onsets that are given for single polarisations are for linear ones, which needn't be these. Where the polarisations differ much, a real film or powder can be far from their mean, depending on its grains' size and orientation.", "Sunlight (AM1.5G) offers 29.9 mA/cm² above the band gap of 1.47 eV, of which a film 500 nm thick on a mirror, with no reflection at its front, absorbs 23.4. With only the radiative loss of a perfect absorber with that gap, a film's efficiency would be 25.2%. That is as uncertain as the absorption near the edge.", "The shift exceeds the gap that it corrects, so the strength of the absorption near the edge is uncertain. Where that absorption is strong, the index is uncertain too, even at long wavelengths. In a magnet one shift for all transitions is crude, and those within an ion's own shell, which colour many such crystals, are missing. r²SCAN+U misplaces the f levels of La, so the transitions from or to them are unreliable."]}, "run_times": {"this_property": ["HSE06 single point with band energies (40 atoms, 16 k-points, bands at 1 k-point, spin-polarised): 2.4 min on 16 vCPUs (AMD EPYC).", "r²SCAN+U single point with independent-particle optics (40 atoms, 200 k-points, 198 empty bands, spin-polarised): 4.6 h on 32 vCPUs (AMD EPYC).", "r²SCAN+U single point with independent-particle optics (40 atoms, 200 k-points, 1 k-point for the optics, 139 empty bands, spin-polarised): 24 min on 16 vCPUs (AMD EPYC).", "Together these used 155 vCPU-hours."]}}